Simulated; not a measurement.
{"formula": "Cs2CeCu3F12", "space_group": "R-3m", "property": "refractive index and optical absorption", "method": {"name": "r²SCAN by independent particles, moved to HSE06's gap, without excitons, local fields, phonons or spin–orbit coupling", "program": "dft", "known_error": "We have no test on magnets, and in our tests on 54 other crystals with direct gaps over 1.2 eV, it missed the refractive index measured below the gap by 3% on average."}, "notes": ["The onsets share the error of HSE06's gap. In our tests on 44 magnetic insulators of 3d metals, HSE06 missed the measured gap, mostly an edge of absorption, by 0.7 eV on average, and was usually too wide.", "Coordinates of k are in the reciprocal axes of the conventional cell.", "The remaining notes are on the crystal's structure and ground state.", "r²SCAN can choose the wrong magnetic order, or give one to a crystal that really has none."], "caution": "Some of these results are doubtful; see the notes after them.", "structure": {"cell": {"a": 7.222, "c": 20.451}, "sites": [["Cs", "6c", 0, 0, 0.3976], ["Ce", "3a", 0, 0, 0], ["Cu", "9d", 0.5, 0, 0.5], ["F", "18h", 0.129, 0.871, 0.1705], ["F", "18h", 0.1491, 0.8509, 0.9454]], "relaxed_in": "r²SCAN", "starting_structure": "a calculated one from the Alexandria database"}, "values": {"refractive_index_at_long_wavelengths": 1.57, "electronic_permittivity": 2.46, "refractive_index_at_589_nm": 1.6, "refractive_index_at_589_nm_by_polarisation": {"across c": 1.61, "along c": 1.59}, "birefringence_at_long_wavelengths": 0.045, "birefringence_at_589_nm": 0.035, "abbe_number": 18, "onset_of_direct_absorption_at_1_per_μm_eV": 3.43, "onset_above_band_gap_eV": 0.18, "onset_of_direct_absorption_at_10_per_μm_eV": 3.5, "direct_absorption_at_589_nm_per_μm": 0, "efficiency_of_an_ideal_solar_cell_0.5_μm_thick_by_direct_absorption_percent": 1.6}, "ground_state": {"method": "r²SCAN", "program": "dft", "energy_above_hull_meV_per_atom": 19, "magnetic_order": "ferrimagnetic"}, "notes_on_the_results": {"notes": ["Every transition is moved up by 2.42 eV, which makes the least direct gap 3.25 eV, as in HSE06. That is also its band gap.", "The transition across r²SCAN's least direct gap, at the zone-boundary point k = (0, 0, 1.5), is forbidden or nearly so: its Kane energy 2|p|²/m is under 0.01 eV. No transition at that point up to 3.0 eV higher has a mean Kane energy of 1 eV.", "Some polarisation reaches 1 per μm at 3.33 eV, and at 3.50 eV all of them do, a spread of 0.17 eV. By axis, it is first reached at 3.45 eV across c and 3.34 eV along c. In between, the strongest absorption falls back to 0.77 per μm, at 3.40 eV.", "Up to 10 eV, the mean ε₂, smoothed by 0.1 eV, has 6 peaks, of which the lowest in energy and the most prominent are 1.1 at 3.6 eV, 1.2 at 5.2 eV, 1.3 at 7.4 eV and 1.2 at 8.9 eV.", "The shift exceeds the gap that it corrects, so the strength of the absorption near the edge is uncertain. Where that absorption is strong, the index is uncertain too, even at long wavelengths. In a magnet one shift for all transitions is crude, and those within an ion's own shell, which colour many such crystals, are missing. Its magnetic order, with its orbitals, has less symmetry than the given structure, and so adds to any difference between polarisations. Domains, or warmth, would average that part out. r²SCAN misplaces the f levels of Ce, so the transitions from or to them are unreliable.", "The order of its spins splits polarisations that the given structure makes alike, so the spread of the onsets is unsure, and the birefringence may owe something to that order.", "The remaining notes are on the crystal's structure and ground state.", "A non-collinear magnetic order, of which none was calculated, is likely to be lower.", "In its magnetic order, a distortion shifts atoms by up to 0.02 Å, which is averaged out in the structure that is given.", "Without a U, the gap in r²SCAN of a compound with moments on an open d shell can be several times too narrow."]}, "run_times": {"this_property": ["HSE06 single point with band energies (18 atoms, 3×3×3 k-mesh, bands at 5 k-points, spin-polarised): 7.2 min on 16 vCPUs (Intel Xeon).", "r²SCAN single point with independent-particle optics, 2 runs (18 atoms, 128 k-points, spin-polarised): 91 s (1 k-point for the optics, 37 empty bands) and 18 min (75 empty bands, k·p interpolation between the k-points) on 16 vCPUs (Intel Xeon).", "Together these used 7.2 vCPU-hours."]}}